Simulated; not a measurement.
{"formula": "AgV2(P2O7)2", "space_group": "P-1", "property": "relaxed structure and formation energy", "method": {"name": "r²SCAN+U (U = 1 eV on V)", "program": "dft", "known_error": "On oxides and halides with a U in our tests, it missed measured formation enthalpies by 0.03 eV per atom and volumes by 1% on average. Its competing phases and elements may have used any of our builds. Put on one zero, their energies agreed within 0.13 meV per atom in nine of ten, but about one magnetic run in fifty ended in another state."}, "notes": ["A learned potential took the relaxation's first steps, and DFT finished it. No distortion of lower symmetry was looked for, except any that an order of spins or orbitals brings, so the crystal may be unstable against one.", "The hull is built from a list of measured and predicted phases of these elements, in the same method. Most of those were relaxed by a learned potential and then loosely by DFT, which in a few left the potential's cell as it was.", "The energies of the metals with a U, and of O₂, F₂ and Cl₂, each have a shift that is fitted to measured formation enthalpies.", "A label such as V1 counts that element's sites, in the structure's order.", "The formation energy is relative to fcc Ag, V's fitted energy, black P (measured enthalpies usually start from red P or else from white P, which lies higher) and O₂'s fitted energy.", "Our list of phases has no other structure of this formula, so none was compared.", "In our tests on oxides, the gap in r²SCAN with a U missed measured ones by 0.5 eV on average, and was about as often too wide as too narrow.", "r²SCAN+U can choose the wrong magnetic order, or give one to a crystal that really has none."], "caution": "Some of these results are doubtful; see the notes after them.", "structure": {"cell": {"a": 4.79, "b": 6.894, "c": 8.062, "alpha": 90.46, "beta": 93.91, "gamma": 105.08}, "sites": [["Ag", "1a", 0, 0, 0], ["V", "1b", 0, 0, 0.5], ["V", "1e", 0.5, 0.5, 0], ["P", "2i", 0.0044, 0.6227, 0.7518], ["P", "2i", 0.3845, 0.7687, 0.2999], ["O", "2i", 0.0973, 0.7969, 0.6385], ["O", "2i", 0.1577, 0.3248, 0.1034], ["O", "2i", 0.1882, 0.9091, 0.3144], ["O", "2i", 0.2216, 0.5496, 0.3588], ["O", "2i", 0.2543, 0.5387, 0.8077], ["O", "2i", 0.3505, 0.1746, 0.5747], ["O", "2i", 0.4568, 0.7528, 0.1218]], "relaxed_in": "r²SCAN+U (U = 1 eV on V)", "before_relaxation": {"source": "a guess, made by putting other elements into another crystal's structure, and relaxing or resizing it with learned potentials", "space_group": "P-1", "cell": {"a": 4.826, "b": 6.891, "c": 8.15, "alpha": 91.33, "beta": 94.38, "gamma": 105.02}, "sites": [["Ag", "1a", 0, 0, 0], ["V", "1b", 0, 0, 0.5], ["V", "1e", 0.5, 0.5, 0], ["P", "2i", 0.0009, 0.6322, 0.7596], ["P", "2i", 0.3856, 0.7627, 0.3026], ["O", "2i", 0.0993, 0.808, 0.6557], ["O", "2i", 0.1738, 0.3191, 0.1021], ["O", "2i", 0.1924, 0.9027, 0.3165], ["O", "2i", 0.2117, 0.5433, 0.3517], ["O", "2i", 0.2484, 0.55, 0.8259], ["O", "2i", 0.3562, 0.1884, 0.5728], ["O", "2i", 0.4577, 0.7409, 0.1252]]}}, "values": {"formation_energy_eV_per_atom": -2.368, "energy_above_hull_meV_per_atom": 0, "band_gap_eV": 0.35, "gap_is_direct": true, "least_direct_gap_eV": 0.35, "density_g_per_cm3": 3.61, "volume_Å3_per_atom": 12.21, "magnetic_order": "ferromagnetic", "kind_of_order_is_decided_in_this_method": false, "net_moment_μB_per_formula_unit": 3.0, "dimensions_of_bonding": 3, "is_polar": false, "nearest_neighbours_Å": {"P–O": 1.5, "V–O": 1.85, "Ag–O": 2.3}, "neighbours": {"Ag": "6 O (2 at 2.30, 2 at 2.76 and 2 at 2.95 Å, the nearest two 180° apart) [2 more O at 3.21 Å]", "V1": "6 O (2 at 1.85, 2 at 1.93 and 2 at 1.98 Å) [VO₆ octahedron]", "V2": "6 O (2 at 1.94, 2 at 2.00 and 2 at 2.06 Å) [VO₆ octahedron]", "P1 and P2": "4 O at 1.50 to 1.60 Å", "O1, O5 and O6": "1 P at 1.50 to 1.53 Å and 1 V at 1.85 to 1.94 Å (P–O–V 144 to 150°)", "O2": "1 P at 1.54 Å, 1 V at 2.00 Å (P–O–V 128°) and 1 Ag at 2.30 Å", "O3 and O7": "1 P at 1.51 to 1.52 Å, 1 V at 1.98 to 2.06 Å (P–O–V 127 to 134°) and 1 Ag at 2.76 to 2.95 Å", "O4": "2 P at 1.60 Å (127° apart)"}, "shortest_distances_of_other_pairs_Å": {"Ag–P": 3.27, "Ag–V": 3.65}, "lowest_mixture_of_other_formulas": [{"formula": "AgVP2O7", "space_group": "P2_1/c", "share_of_atoms": 0.524, "formation_energy_eV_per_atom": -2.261, "structure_is_from": "the Materials Project"}, {"formula": "VP2O7", "space_group": "P-1", "share_of_atoms": 0.476, "formation_energy_eV_per_atom": -2.462, "structure_is_from": "Alexandria"}], "energy_above_that_mixture_meV_per_atom": -12}, "notes_on_the_results": {"notes": ["Through its 6 O, Ag shares edges with 2 V, and corners with 2 V and 6 P. Through its 6 O, V1 shares corners with 2 Ag and 6 P. Through its 6 O, V2 shares edges with 2 Ag, and corners with 6 P. Through its 4 O, P1 shares corners with 1 Ag, 3 V and 1 P (P–O–P 127°). Through its 4 O, P2 shares corners with 2 Ag, 3 V and 1 P (P–O–P 127°).", "The magnetic order is undecided, since the lowest states are too close to rank with confidence.", "Occupations of the d shells' natural orbitals, out of 1 for each spin, with U = 1 eV on V: V1, majority 0.98, 0.33, 0.27 × 2, 0.21 and minority 0.28, 0.26, 0.17, 0.15, 0.10; V2, majority 0.99, 0.96, 0.25, 0.20, 0.14 and minority 0.21, 0.18, 0.10, 0.07, 0.05.", "The electrons with a U may settle in several states, and this is the lowest that a search found in this cell.", "The band gap is direct, at the zone-boundary point k = (−0.5, 0.5, 0.5). Both edges of the gap belong to the majority spin. Here k is in the reciprocal axes of the conventional cell."]}, "run_times": {"relaxation_and_ground_state": ["The learned potential PET-OMat, first guess at the structure, which DFT may not use (21 atoms): 10 s on 4 vCPUs (Intel Xeon).", "r²SCAN+U single point, 24 runs: from 9 s (21 atoms, 72 k-points, light settings) to 95 s (42 atoms, 48 k-points, spin-polarised, light settings) on 16 vCPUs, summing to 16 min.", "r²SCAN+U single point, 2 runs (21 atoms, 24 k-points, spin-polarised, light settings): 16 to 17 s each on 4 vCPUs (AMD EPYC).", "r²SCAN+U search for the lowest filling of the orbitals, 2 runs (21 atoms, 12 k-points, spin-polarised, light settings): 21 s to 1.8 min each on 4 vCPUs (AMD EPYC).", "r²SCAN+U relaxation, 3 runs (spin-polarised): from 37 s (21 atoms, 72 k-points, 6 steps) to 2.7 min (21 atoms, 72 k-points, 9 steps) on 16 vCPUs, summing to 5.1 min.", "r²SCAN+U single point with band energies, 3 runs (21 atoms, 192 k-points, spin-polarised): from 36 s (bands at 45 k-points) to 67 s (bands at 269 k-points) on 16 vCPUs (AMD EPYC), summing to 2.4 min.", "Together these used 6.4 vCPU-hours."]}}